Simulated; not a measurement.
{"material": "amorphous Y₀.₈Ga₀.₂O₁.₅ on monolayer MoS₂", "family": "amorphous insulators on monolayer channels", "design": {"channel": "MoS2", "host": "Y", "guest": "Ga", "share": 0.2, "nitrogen": 0}, "what": "one periodic stack of amorphous Y₀.₈Ga₀.₂O₁.₅ and monolayer MoS₂, with two interfaces", "formula": "Ga9Mo12Y37H8O73S24", "method": "A stack is periodic, with one perfect trigonal prismatic sheet of 12 formula units between the two faces of a film of the insulator. The film was melted and quenched alone by the learned potential PET-MAD, with every mass set to 25 u, and four hydrogens on each face, which extra anions balance (two H₂O in an oxide). Restraints kept it within 21 Å, the anions apart, and each hydrogen on an anion near its face. That potential, with D3's dispersion, laid the sheet on the film and set the stack's height. Then r²SCAN+rVV10 relaxed its atoms for up to about eight steps at Γ, and r²SCAN at one other k-point lined up the sheet and the film's middle by the potentials at their atoms. The insulator's edges are medians over 6 cells of the glass alone, which PET-MAD quenched and r²SCAN relaxed. They are from PBE0 with 1/ε∞ of exact exchange, in one snapshot of PET-MAD's zero-point and 300 K vibrations. The sheet is cut from the 2H crystal, as r²SCAN+rVV10 relaxes that. Its edges are the free sheet's in HSE06, each moved as spin–orbit coupling moves r²SCAN's. The code is our DFT code, but for the crystal, the spin–orbit shifts and the glass's ε∞, which are VASP's.", "check_against_measurements": {"summary": "This method failed its check, against 20 barriers for holes by photoemission on MoS₂ and WS₂ of one or more layers. A change of insulator was 1.31 eV off (root mean square), where 0.5 was allowed and predicting no change gives 1.28. The values were 1.0 eV off, and the worst, one each of TiO₂ and ZnO, 2.5 eV. Three changes of channel on silica were 0.95 eV off, against 0.57. Six conduction edges by internal photoemission were from 0.4 eV too low to 1.4 eV too high. These figures are from before hydrogen was tethered to the anions in the melt. The channel's gap, which the barrier for electrons subtracts, is unchecked, as are the density, the permittivity and the bonds.", "properties": {}}, "caveats": ["The barriers rest on the dipoles of the film's faces, which the potential and the assumed amount of hydrogen set, and the standard errors leave that out. The potential feels no long-range field, and nothing keeps a film unpolarised. So a stack's barriers are for the film's middle, between faces whose own can differ by 2 eV. An insulator that is grown on a sheet may meet it quite differently, and its screening of the sheet's gap isn't included.", "A stack has a gap if r²SCAN gives it over 0.3 eV at its one k-point. The others are averaged in, and the mean is unsound if they are the majority.", "By our own rule, a cell is partly crystallised if its cations' strongest Bragg peak is over half a perfect crystal's. Glassy ones have 0.15 to 0.4 of it, and some lie between.", "The hybrid's gaps of these glasses can miss those of real films by about 2 eV either way. Silica's is 9.9 eV against a measured 8.9 (Afanas'ev and Stesmans, 2000).", "The quick quench leaves defects in some films, such as molecules of water, or silicon with under four anions."], "this_stack": {"electron_barrier_ev": 3.081, "hole_barrier_ev": 0.366, "r2scan_gap_at_one_k_point_ev": 1.069}, "mean_of_all_stacks": {"electron_barrier_ev": 3.084, "hole_barrier_ev": 0.362, "percent_with_a_gap": 100.0}, "partly_crystallised": false, "strongest_bragg_peak_of_the_cations": 0.269, "closest_pair_across_without_hydrogen": {"atoms": "S–O", "angstrom": 2.99}, "hydrogens_on_no_anion": 0, "oxygens_with_two_or_more_hydrogens": 0, "quench_ps": 13.8, "structure_from_learned_potential": {"lattice_angstrom": [[11.0, 0.0, 0.0], [-5.5, 9.526, 0.0], [0.0, 0.0, 25.254]], "sites_fractional": [["Mo", 0.1488, 0.6417, 0.0717], ["S", 0.8157, 0.3065, 0.0093], ["S", 0.8112, 0.3008, 0.1284], ["Mo", 0.3158, 0.9736, 0.0706], ["S", 0.9838, 0.6414, 0.0091], ["S", 0.9811, 0.6412, 0.1322], ["Mo", 0.1494, 0.1402, 0.0711], ["S", 0.8153, 0.8063, 0.0092], ["S", 0.8152, 0.8071, 0.1322], ["Mo", 0.317, 0.4732, 0.0724], ["S", 0.983, 0.14, 0.0087], ["S", 0.9816, 0.1391, 0.1324], ["Mo", 0.4824, 0.8066, 0.0711], ["S", 0.1498, 0.4738, 0.0119], ["S", 0.1466, 0.4726, 0.1333], ["Mo", 0.4834, 0.3066, 0.0701], ["S", 0.149, 0.974, 0.0093], ["S", 0.1492, 0.9739, 0.1325], ["Mo", 0.649, 0.64, 0.071], ["S", 0.316, 0.3081, 0.0097], ["S", 0.3185, 0.3062, 0.1327], ["Mo", 0.815, 0.9727, 0.0703], ["S", 0.4811, 0.6389, 0.0101], ["S", 0.4835, 0.6408, 0.1334], ["Mo", 0.6446, 0.1355, 0.0689], ["S", 0.3151, 0.8059, 0.0095], ["S", 0.3165, 0.8084, 0.1328], ["Mo", 0.8151, 0.4745, 0.0699], ["S", 0.4799, 0.1391, 0.0081], ["S", 0.483, 0.1405, 0.1316], ["Mo", 0.982, 0.8074, 0.0707], ["S", 0.6488, 0.4746, 0.0085], ["S", 0.649, 0.4728, 0.1321], ["Mo", 0.9821, 0.3044, 0.0707], ["S", 0.6478, 0.9704, 0.0083], ["S", 0.6491, 0.974, 0.1317], ["O", 0.1074, 0.7473, 0.5937], ["Y", 0.0777, 0.3204, 0.8369], ["O", 0.3073, 0.1052, 0.4976], ["Y", 0.8828, 0.9524, 0.4522], ["O", 0.9191, 0.9226, 0.2635], ["Y", 0.9578, 0.0224, 0.7594], ["O", 0.8719, 0.2985, 0.8873], ["O", 0.5685, 0.818, 0.2657], ["O", 0.7541, 0.9016, 0.382], ["O", 0.6543, 0.0309, 0.7103], ["Y", 0.7181, 0.7643, 0.3099], ["O", 0.5805, 0.2359, 0.4622], ["O", 0.1695, 0.4962, 0.4161], ["Y", 0.6501, 0.4112, 0.7475], ["O", 0.1968, 0.3068, 0.2373], ["Y", 0.392, 0.4715, 0.2779], ["Y", 0.2035, 0.9958, 0.8099], ["Y", 0.3449, 0.856, 0.7346], ["Y", 0.3422, 0.1435, 0.6889], ["O", 0.1307, 0.711, 0.7063], ["O", 0.4262, 0.7559, 0.4578], ["O", 0.0124, 0.2325, 0.3178], ["O", 0.8475, 0.5858, 0.7023], ["Ga", 0.6974, 0.6371, 0.5509], ["O", 0.8653, 0.7282, 0.5907], ["O", 0.7487, 0.5014, 0.5262], ["Ga", 0.9463, 0.3302, 0.5823], ["Y", 0.6271, 0.808, 0.7053], ["Y", 0.1976, 0.6405, 0.6372], ["Y", 0.8616, 0.2657, 0.7213], ["Y", 0.764, 0.4729, 0.2959], ["Y", 0.2161, 0.6254, 0.489], ["O", 0.6733, 0.0194, 0.4709], ["O", 0.4314, 0.3137, 0.743], ["Y", 0.3817, 0.76, 0.3212], ["O", 0.6188, 0.5127, 0.4183], ["Ga", 0.4851, 0.0878, 0.3312], ["O", 0.2562, 0.5709, 0.2788], ["O", 0.2168, 0.7847, 0.8131], ["O", 0.7418, 0.8844, 0.7853], ["O", 0.9986, 0.1827, 0.6958], ["O", 0.6039, 0.6019, 0.75], ["O", 0.3154, 0.3204, 0.5539], ["O", 0.3904, 0.0522, 0.7628], ["O", 0.7825, 0.5211, 0.8239], ["Ga", 0.1124, 0.1978, 0.64], ["Y", 0.5126, 0.3064, 0.5393], ["Ga", 0.0577, 0.5559, 0.3799], ["Y", 0.4629, 0.5825, 0.4309], ["O", 0.6481, 0.9035, 0.6138], ["Y", 0.1329, 0.8875, 0.404], ["O", 0.7535, 0.2585, 0.5703], ["O", 0.3193, 0.3517, 0.4431], ["O", 0.3149, 0.6358, 0.5647], ["O", 0.9213, 0.5317, 0.4343], ["Y", 0.7283, 0.7024, 0.8203], ["O", 0.8506, 0.6717, 0.3459], ["O", 0.3925, 0.6342, 0.6732], ["O", 0.1381, 0.9905, 0.7252], ["Y", 0.7863, 0.4699, 0.6277], ["O", 0.2845, 0.3318, 0.6613], ["O", 0.4648, 0.9697, 0.5446], ["Y", 0.0522, 0.3972, 0.2612], ["Y", 0.0067, 0.6499, 0.7797], ["Y", 0.454, 0.9971, 0.4581], ["O", 0.5308, 0.6068, 0.521], ["O", 0.683, 0.2449, 0.7898], ["O", 0.1137, 0.0294, 0.6179], ["Y", 0.0087, 0.809, 0.6683], ["Ga", 0.809, 0.6103, 0.4139], ["Y", 0.1151, 0.1298, 0.2907], ["O", 0.9246, 0.7763, 0.4534], ["O", 0.9733, 0.4357, 0.7877], ["O", 0.8693, 0.2194, 0.4121], ["O", 0.6243, 0.5541, 0.2707], ["Y", 0.3545, 0.6891, 0.8464], ["Ga", 0.7201, 0.0452, 0.3972], ["O", 0.4756, 0.7937, 0.7741], ["O", 0.9657, 0.8242, 0.8046], ["Y", 0.9711, 0.6726, 0.5221], ["O", 0.8679, 0.4283, 0.2308], ["O", 0.7696, 0.844, 0.5252], ["O", 0.3118, 0.2992, 0.3353], ["O", 0.9548, 0.4653, 0.3242], ["O", 0.3581, 0.9309, 0.6518], ["O", 0.0052, 0.4663, 0.5282], ["Ga", 0.2232, 0.2166, 0.4976], ["O", 0.0683, 0.0398, 0.3835], ["O", 0.4838, 0.641, 0.3483], ["O", 0.5469, 0.6591, 0.8736], ["O", 0.0447, 0.1556, 0.4793], ["O", 0.882, 0.1622, 0.7935], ["O", 0.1798, 0.5126, 0.893], ["Y", 0.3737, 0.4734, 0.7356], ["Y", 0.8016, 0.3086, 0.4769], ["O", 0.8487, 0.8755, 0.6822], ["O", 0.1904, 0.8126, 0.4841], ["Y", 0.5573, 0.8319, 0.5323], ["O", 0.3845, 0.9634, 0.2778], ["Y", 0.4004, 0.5056, 0.6001], ["Y", 0.4528, 0.2883, 0.3964], ["O", 0.9894, 0.1911, 0.5869], ["O", 0.9876, 0.4369, 0.6434], ["Y", 0.8654, 0.9507, 0.6005], ["O", 0.2608, 0.4878, 0.7992], ["O", 0.6829, 0.293, 0.6792], ["O", 0.5895, 0.2758, 0.3292], ["O", 0.1904, 0.7424, 0.3677], ["O", 0.4487, 0.1734, 0.6063], ["O", 0.1272, 0.1461, 0.8218], ["O", 0.5475, 0.9856, 0.3679], ["O", 0.5949, 0.495, 0.606], ["Y", 0.587, 0.0763, 0.6286], ["Y", 0.0975, 0.2696, 0.3981], ["Y", 0.2737, 0.9669, 0.5711], ["O", 0.5068, 0.9208, 0.8732], ["Y", 0.6472, 0.0218, 0.8022], ["O", 0.3538, 0.0543, 0.386], ["Ga", 0.8168, 0.3719, 0.8333], ["H", 0.5889, 0.8674, 0.2326], ["H", 0.4192, 0.9927, 0.2423], ["H", 0.829, 0.413, 0.1958], ["H", 0.9105, 0.9008, 0.2262], ["H", 0.8567, 0.3154, 0.9236], ["H", 0.5317, 0.947, 0.9096], ["H", 0.5283, 0.61, 0.9068], ["H", 0.1348, 0.5169, 0.9248]]}, "structure_after_r2scan": {"lattice_angstrom": [[11.0, 0.0, 0.0], [-5.5, 9.526, 0.0], [0.0, 0.0, 25.254]], "sites_fractional": [["Mo", 0.1241, 0.5702, 0.0666], ["S", 0.7897, 0.2346, 0.0054], ["S", 0.7888, 0.2333, 0.1273], ["Mo", 0.2907, 0.9035, 0.0673], ["S", 0.9581, 0.5711, 0.0045], ["S", 0.9583, 0.5718, 0.128], ["Mo", 0.1249, 0.0708, 0.0675], ["S", 0.7899, 0.7366, 0.0051], ["S", 0.7911, 0.737, 0.129], ["Mo", 0.2902, 0.4025, 0.0682], ["S", 0.9582, 0.07, 0.0053], ["S", 0.9578, 0.0698, 0.1294], ["Mo", 0.4569, 0.7358, 0.0674], ["S", 0.1241, 0.4017, 0.0058], ["S", 0.1227, 0.4038, 0.1295], ["Mo", 0.4574, 0.2368, 0.067], ["S", 0.1248, 0.9046, 0.0052], ["S", 0.1239, 0.9032, 0.1292], ["Mo", 0.6239, 0.57, 0.0674], ["S", 0.2908, 0.2374, 0.0055], ["S", 0.2915, 0.2365, 0.1297], ["Mo", 0.7908, 0.9034, 0.067], ["S", 0.456, 0.5685, 0.0058], ["S", 0.4574, 0.5696, 0.1298], ["Mo", 0.6221, 0.0677, 0.0666], ["S", 0.2918, 0.7377, 0.0053], ["S", 0.2903, 0.7364, 0.129], ["Mo", 0.7913, 0.4039, 0.0665], ["S", 0.4564, 0.0698, 0.005], ["S", 0.4572, 0.0698, 0.1291], ["Mo", 0.9575, 0.7374, 0.0667], ["S", 0.624, 0.4039, 0.0051], ["S", 0.6248, 0.4034, 0.1289], ["Mo", 0.9577, 0.2358, 0.0673], ["S", 0.6234, 0.9016, 0.005], ["S", 0.6238, 0.9028, 0.129], ["O", 0.1359, 0.8, 0.5959], ["Y", 0.1026, 0.3702, 0.837], ["O", 0.3238, 0.1313, 0.4988], ["Y", 0.8935, 0.956, 0.4487], ["O", 0.8933, 0.9062, 0.2662], ["Y", 0.9807, 0.0733, 0.7609], ["O", 0.9173, 0.3818, 0.8952], ["O", 0.5685, 0.8119, 0.2685], ["O", 0.7023, 0.8387, 0.3977], ["O", 0.6907, 0.0869, 0.7081], ["Y", 0.7008, 0.7388, 0.3146], ["O", 0.5847, 0.2467, 0.4611], ["O", 0.1389, 0.4726, 0.4191], ["Y", 0.6717, 0.4625, 0.7548], ["O", 0.1837, 0.2841, 0.235], ["Y", 0.3766, 0.4505, 0.2796], ["Y", 0.2334, 0.0521, 0.8088], ["Y", 0.3582, 0.8968, 0.7332], ["Y", 0.3945, 0.2036, 0.6927], ["O", 0.1474, 0.7519, 0.7045], ["O", 0.4277, 0.7632, 0.4577], ["O", 0.0083, 0.2272, 0.3179], ["O", 0.8646, 0.6326, 0.7064], ["Ga", 0.7168, 0.6807, 0.5555], ["O", 0.8892, 0.775, 0.5932], ["O", 0.7627, 0.5374, 0.5351], ["Ga", 0.9576, 0.3645, 0.5843], ["Y", 0.6511, 0.8544, 0.705], ["Y", 0.1993, 0.6643, 0.6346], ["Y", 0.8813, 0.3134, 0.723], ["Y", 0.7528, 0.4542, 0.2967], ["Y", 0.218, 0.6275, 0.4857], ["O", 0.6443, 0.0277, 0.473], ["O", 0.4522, 0.3593, 0.7532], ["Y", 0.3679, 0.7431, 0.3189], ["O", 0.6173, 0.5063, 0.4199], ["Ga", 0.4695, 0.074, 0.3334], ["O", 0.2466, 0.5546, 0.2736], ["O", 0.2378, 0.8322, 0.8131], ["O", 0.7622, 0.9353, 0.7855], ["O", 0.0314, 0.2424, 0.7007], ["O", 0.6241, 0.6508, 0.7524], ["O", 0.3309, 0.3492, 0.5551], ["O", 0.4276, 0.0959, 0.7676], ["O", 0.8108, 0.5774, 0.828], ["Ga", 0.1353, 0.235, 0.645], ["Y", 0.5343, 0.3557, 0.5313], ["Ga", 0.0384, 0.5339, 0.3794], ["Y", 0.4934, 0.6115, 0.4321], ["O", 0.661, 0.9331, 0.6144], ["Y", 0.1171, 0.8627, 0.3966], ["O", 0.7723, 0.259, 0.5633], ["O", 0.3296, 0.3704, 0.444], ["O", 0.3242, 0.6586, 0.5637], ["O", 0.9002, 0.5011, 0.4321], ["Y", 0.7521, 0.758, 0.8213], ["O", 0.8464, 0.6576, 0.3466], ["O", 0.3949, 0.6659, 0.6729], ["O", 0.1753, 0.0484, 0.7254], ["Y", 0.787, 0.5125, 0.6339], ["O", 0.3137, 0.3636, 0.6643], ["O", 0.4583, 0.981, 0.55], ["Y", 0.0398, 0.3803, 0.2597], ["Y", 0.0268, 0.7006, 0.7798], ["Y", 0.4293, 0.0017, 0.464], ["O", 0.5456, 0.6257, 0.5218], ["O", 0.7089, 0.2987, 0.7956], ["O", 0.1268, 0.069, 0.6176], ["Y", 0.0311, 0.8592, 0.6692], ["Ga", 0.8068, 0.5982, 0.4165], ["Y", 0.0956, 0.1097, 0.2914], ["O", 0.9228, 0.7691, 0.4525], ["O", 0.999, 0.4885, 0.7902], ["O", 0.8604, 0.1531, 0.4147], ["O", 0.6104, 0.5351, 0.2735], ["Y", 0.3749, 0.7377, 0.845], ["Ga", 0.6826, 0.998, 0.4032], ["O", 0.4952, 0.8418, 0.7717], ["O", 0.9895, 0.8786, 0.8025], ["Y", 0.9899, 0.7013, 0.5276], ["O", 0.8414, 0.3919, 0.2288], ["O", 0.7788, 0.8737, 0.5252], ["O", 0.2895, 0.2801, 0.338], ["O", 0.9436, 0.4487, 0.3212], ["O", 0.388, 0.0041, 0.6569], ["O", 0.0256, 0.5136, 0.5367], ["Ga", 0.2353, 0.24, 0.5008], ["O", 0.0483, 0.0173, 0.3785], ["O", 0.4634, 0.6181, 0.3462], ["O", 0.5671, 0.7102, 0.8756], ["O", 0.0568, 0.1548, 0.4802], ["O", 0.9011, 0.2113, 0.7967], ["O", 0.2058, 0.5619, 0.8966], ["Y", 0.3939, 0.5165, 0.7366], ["Y", 0.7893, 0.2724, 0.4736], ["O", 0.8746, 0.9304, 0.6824], ["O", 0.1891, 0.8136, 0.4757], ["Y", 0.5546, 0.8484, 0.5349], ["O", 0.3671, 0.9514, 0.2788], ["Y", 0.4111, 0.5349, 0.602], ["Y", 0.4453, 0.2859, 0.3979], ["O", 0.0189, 0.2386, 0.5907], ["O", 0.9804, 0.4665, 0.6461], ["Y", 0.8841, 0.9943, 0.598], ["O", 0.2857, 0.5365, 0.8005], ["O", 0.6797, 0.3347, 0.6849], ["O", 0.5739, 0.2628, 0.3299], ["O", 0.1764, 0.7174, 0.3636], ["O", 0.4923, 0.2329, 0.6007], ["O", 0.1492, 0.1962, 0.8233], ["O", 0.5306, 0.9642, 0.3646], ["O", 0.6146, 0.555, 0.6144], ["Y", 0.6084, 0.1138, 0.626], ["Y", 0.104, 0.2642, 0.3973], ["Y", 0.2966, 0.0246, 0.5788], ["O", 0.5402, 0.966, 0.8751], ["Y", 0.6601, 0.071, 0.7993], ["O", 0.3391, 0.0459, 0.3871], ["Ga", 0.847, 0.4279, 0.8368], ["H", 0.6111, 0.8913, 0.245], ["H", 0.3996, 0.9835, 0.2433], ["H", 0.7931, 0.368, 0.1955], ["H", 0.8687, 0.8979, 0.2291], ["H", 0.8456, 0.3122, 0.9177], ["H", 0.5872, 0.9599, 0.9063], ["H", 0.5298, 0.6262, 0.8969], ["H", 0.1264, 0.5527, 0.9161]]}, "definitions": "The barrier for holes is the channel's valence edge less the insulator's, and that for electrons is the insulator's conduction edge less the channel's. By our own rule, the glass's valence edge passes over one filled level for every 20 anions, which in oxides usually puts it 0.2 to 0.7 eV under the highest, and with nitrogen can put it further. Its conduction edge passes over up to as many empty levels that are spread over fewer than ten atoms.", "run_times": ["r²SCAN and HSE06 on the channel in our DFT code, 2 runs (3 to 12 atoms): 8 to 30 s each on 16 vCPUs (AMD EPYC, Intel Xeon).", "melt, quench and vibrations of the glass with PET-MAD, 6 runs (100 atoms): 1,269 to 1,953 s each on 4 vCPUs (AMD EPYC).", "r²SCAN relaxation of the glass in our DFT code, 6 runs (100 atoms): 99 to 642 s each on 16 vCPUs (AMD EPYC, Intel Xeon).", "levels of the glass in our DFT code, once with HSE06 and twice with dielectric-dependent PBE0, 6 runs (100 atoms): 203 to 307 s each on 16 vCPUs (AMD EPYC).", "melt and quench of the film with PET-MAD, 16 runs (127 atoms): 789 to 1,970 s each on 4 vCPUs (AMD EPYC, Intel Xeon).", "relaxation of the sheet on the film with PET-MAD and D3, 16 runs (163 atoms): 282 to 699 s each on 4 vCPUs (AMD EPYC, Intel Xeon).", "r²SCAN+rVV10 relaxation of the stack in our DFT code, 16 runs (163 atoms): 71 to 140 s each on 16 vCPUs (AMD EPYC)."]}